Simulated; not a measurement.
{"formula": "CeNi5", "space_group": "P6/mmm", "property": "electric field gradients and quadrupole couplings", "method": {"name": "r²SCAN", "program": "our DFT code", "known_error": "In our tests on 74 crystals, none a known magnet or with a U, 83 quadrupole couplings lay typically 10% from the measured ones, but small ones can be far off, and in four salts with nearly degenerate d orbitals Fe's Mössbauer splittings were mostly 1.6 to 3 times too large."}, "notes": ["The gradients are for atoms at rest. Vzz is the tensor's principal value of largest size. A coupling is the size of eQVzz/h, for the isotope's tabulated quadrupole moment Q (Stone, IAEA, INDC(NDS)-0833, 2021). A site's number counts its element's sites in the structure's order.", "Spin–orbit coupling is left out, which can move the gradients at and beside Ce. In our tests it moved some heavy elements' by next to nothing, and Bi's in Bi₂Se₃ by over half.", "The gradients are those of the magnetic state, whose order, uneven filling of the orbitals or slight distortion can give a site a gradient or an asymmetry that the structure's symmetry forbids. Where it makes a site's atoms differ, the largest is given. An NQR line leaves out the hyperfine field of that order, which would split it.", "The remaining notes are on the crystal's structure and ground state.", "r²SCAN leaves the 4f electron of trivalent Ce at the Fermi level, which can make an insulator a metal. A partly filled 4f shell has several states in r²SCAN, and a calculation can end in one that is up to 0.1 eV per atom above the lowest."], "caution": "Some of these results are doubtful; see the notes after them.", "values": {"sites": {"Ce": {"Vzz_1e21_V_per_m2": null}, "Ni1": {"Vzz_1e21_V_per_m2": -2.77, "asymmetry": 0.0, "Vzz_axis": "along c", "isotope": "61Ni", "quadrupole_coupling_size_MHz": 10.9, "highest_NQR_line_MHz": 5.43}, "Ni2": {"Vzz_1e21_V_per_m2": -3.42, "asymmetry": 0.7, "Vzz_axis": "at right angles to c", "isotope": "61Ni", "quadrupole_coupling_size_MHz": 13.4, "highest_NQR_line_MHz": 7.23}}}, "structure": {"cell": {"a": 4.846, "c": 3.949}, "sites": [["Ce", "1a", 0, 0, 0], ["Ni", "2c", "1/3", "2/3", 0], ["Ni", "3g", 0.5, 0, 0.5]], "relaxed_in": "r²SCAN", "starting_structure": "a measured one from the Crystallography Open Database"}, "ground_state": {"method": "r²SCAN", "program": "our DFT code", "energy_above_hull_meV_per_atom": 0, "magnetic_order": "ferrimagnetic"}, "notes_on_the_results": {"notes": ["In 10²¹ V/m², Vzz comes out as +8.06 (asymmetry 0.00) at Ce. That isn't given as a value, since the f shell may be partly filled, and this calculation can't be relied on for which of its orbitals are filled.", "By Löwdin's projections, Ni1's d orbitals hold 8.83 electrons, and dxy + dx²−y² − (dxz + dyz)/2 − dz² is +0.11, with z along the axis of Vzz; Ni2's d orbitals hold 8.82 electrons, and dxy + dx²−y² − (dxz + dyz)/2 − dz² is +0.08, with z along the axis of Vzz. These counts move charge from anions to cations, so they compare only between sites with like neighbours, and to about 0.03 electron. A positive imbalance makes Vzz more positive, but uneven p orbitals, which aren't counted, often outweigh it.", "The gradient at Ni1 and Ni2 is less sure than the known error says. In our repeats of gradients over 0.3 × 10²¹ V/m² that passed our other checks, our DFT code's and VASP's sizes differed by over a quarter at 17 of 48 sites of Ni and 12 of 44 of Ir, against 4% of all others.", "The remaining notes are on the crystal's structure and ground state.", "DFT often gives a metal weak moments that the real one lacks, so this one's may not be real."]}, "run_times": {"this_property": ["Our DFT code, r²SCAN single point with electric field gradients (6 atoms, 6,069 k-points, spin-polarised): 47 s on 16 vCPUs (AMD EPYC).", "Our DFT code, r²SCAN single point with electric field gradients (6 atoms, 2,704 k-points, spin-polarised): 83 s on 4 vCPUs (AMD EPYC).", "Our DFT code, r²SCAN single point (6 atoms, 1,300 k-points, spin-polarised): 33 s on 4 vCPUs (AMD EPYC).", "Together these used 20 vCPU-minutes."]}}